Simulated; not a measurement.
{"formula": "BN", "space_group": "P6_3mc", "property": "Seebeck coefficient against doping and temperature", "of": {"carriers": "holes"}, "method": {"name": "Boltzmann equation at a constant relaxation time, on HSE06's bands with spin–orbit coupling, as our own script fitted them to its levels and r²SCAN's", "program": "The DFT code and BoltzTraP2 26.3.1"}, "notes": ["BoltzTraP2 interpolated the bands from 198 k-points that symmetry leaves distinct, and misses further points near the edges by about 1 meV.", "Each mass is that of one parabolic band with as many holes and the same conductivity or Seebeck coefficient.", "The values without an axis are for grains of all orientations side by side.", "While one sign of carrier conducts, the coefficient depends on how the relaxation time changes with energy, and not on its length. The second set of values has scattering in proportion to the density of states, which in doped crystals missed measurements by more, nearly always falling short, and sometimes had the wrong sign.", "Doping only moves the Fermi level in the static crystal's bands, which is crude at 10²¹ per cm³. Phonon drag and polarons are left out, and whether the crystal can be so doped or so heated isn't calculated.", "The remaining notes are on the crystal's structure and ground state.", "The gap in r²SCAN is typically 20 to 30% too narrow, by our tests."], "caution": "Some of these results are doubtful; see the notes after them.", "values": {"net_doping_per_cm3": [1e+18, 1e+19, 1e+20, 1e+21], "seebeck_coefficient_microvolt_per_K": {"300 K": [541, 344, 161, 43], "600 K": [631, 433, 240, 87], "900 K": [686, 488, 293, 125]}, "seebeck_coefficient_with_scattering_by_density_of_states_microvolt_per_K": {"300 K": [478, 286, 124, 20], "600 K": [580, 383, 196, 49], "900 K": [633, 435, 242, 79]}, "seebeck_coefficient_by_axis_microvolt_per_K": {"a": {"300 K": [542, 346, 162, 41], "600 K": [631, 433, 239, 82], "900 K": [683, 485, 289, 119]}, "c": {"300 K": [536, 340, 159, 52], "600 K": [632, 434, 242, 101], "900 K": [695, 498, 303, 141]}}, "conductivity_over_relaxation_time_1e18_per_ohm_m_s": {"300 K": [0.031, 0.31, 3.1, 31], "600 K": [0.031, 0.31, 3.1, 31], "900 K": [0.031, 0.31, 3.1, 31]}, "conductivity_over_relaxation_time_by_axis_1e18_per_ohm_m_s": {"a": {"300 K": [0.034, 0.34, 3.5, 35], "600 K": [0.035, 0.35, 3.5, 34], "900 K": [0.035, 0.35, 3.5, 34]}, "c": {"300 K": [0.023, 0.23, 2.3, 24], "600 K": [0.023, 0.23, 2.3, 25], "900 K": [0.024, 0.24, 2.4, 26]}}, "fermi_level_below_the_valence_band_top_eV": {"300 K": [-0.09, -0.03, 0.05, 0.26], "600 K": [-0.24, -0.12, 0.01, 0.25], "900 K": [-0.41, -0.23, -0.04, 0.23]}, "conductivity_mass_in_electron_masses": {"300 K": [0.92, 0.92, 0.91, 0.9], "600 K": [0.9, 0.9, 0.9, 0.9], "900 K": [0.9, 0.9, 0.9, 0.91]}, "seebeck_mass_in_electron_masses": {"300 K": [1.4, 1.4, 1.5, 1.5], "600 K": [1.5, 1.5, 1.5, 1.5], "900 K": [1.5, 1.5, 1.5, 1.6]}, "highest_power_factor_over_relaxation_time_1e10_W_per_m_K2_s": {"300 K": 8.4, "600 K": 24, "900 K": 49}, "doping_at_that_power_factor_per_cm3": {"300 K": 2e+20, "600 K": 5e+20, "900 K": 1e+21}, "seebeck_coefficient_at_that_power_factor_microvolt_per_K": {"300 K": 127, "600 K": 125, "900 K": 125}, "gap_of_these_bands_eV": 6.52}, "structure": {"cell": {"a": 2.544, "c": 4.208}, "sites": [["B", "2b", "1/3", "2/3", 0], ["N", "2b", "1/3", "2/3", 0.3746]], "relaxed_in": "r²SCAN", "starting_structure": "a calculated one from the Materials Project"}, "ground_state": {"method": "r²SCAN", "program": "dft", "energy_above_hull_meV_per_atom": 78, "magnetic_order": "none"}, "notes_on_the_results": {"notes": ["The bands are r²SCAN's, corrected by a fit to HSE06's own levels at 78 k-points. Near the edges the fit misses a point that is left out of it by about 1 meV, on average.", "The bands have a gap of 6.52 eV, against a gap of 5.75 eV in r²SCAN with spin–orbit coupling.", "Within 0.3 eV of their top, the valence bands have maxima at Γ (one valley, shared by 2 bands) and at Γ (one valley, 0.27 eV lower).", "The highest power factor is sought among the dopings of 10¹⁷ to 10²¹ per cm³ that give the coefficient the carriers' own sign, and leave the Fermi level within 0.5 eV of the gap. At 900 K it is still rising at one of those limits.", "The remaining notes are on the crystal's structure and ground state.", "The crystal lies 78 meV per atom above another structure of this formula, a measured one (COD 9008997) in space group P6_3/mmc, whose strongest bonds, judged by their lengths, form layers."], "on_the_method": {"known_error": "In our only tests with gaps over 1 eV in r²SCAN, on three oxides and TiCoSb, whose gaps reach 2.2 eV, it fell short of all 14 measured coefficients, typically by a third."}}, "run_times": {"this_property": ["r²SCAN+SOC single point with band energies, 5 runs (4 atoms, 486 k-points): from 5 s (bands at 30 k-points) to 8 s (bands at 73 k-points) on 4 vCPUs (AMD EPYC), summing to 33 s.", "Gaussian-process model of a hybrid's correction to the bands, 3 runs: 1 to 2 s each on 4 vCPUs (Intel Xeon), summing to 5 s.", "HSE06+SOC single point with band energies, 2 runs (4 atoms, 320 k-points, light settings): 19 s (bands at 28 k-points) and 19 s (bands at 20 k-points) on 16 vCPUs (AMD EPYC).", "BoltzTraP2, band interpolation and Boltzmann transport (4 atoms, 8 bands, 198 irreducible k-points): 27 s on 4 vCPUs (Intel Xeon).", "BoltzTraP2, band interpolation and search for valleys (4 atoms, 8 bands, 198 irreducible k-points): 17 s on 4 vCPUs (Intel Xeon).", "Together these used 16 vCPU-minutes."]}}